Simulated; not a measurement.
{"formula": "LaHBrF", "space_group": "R-3m", "property": "refractive index and optical absorption", "method": {"name": "r²SCAN+rVV10 by independent particles, moved to HSE06's gap, without excitons, local fields, phonons or spin–orbit coupling", "program": "dft", "known_error": "In our tests on 54 crystals with direct gaps over 1.2 eV, it missed the refractive index measured below the gap by 3% on average, while Abbe numbers were about a quarter too high, and absorption near the edge was often only half the measured."}, "notes": ["Local fields would lower the index and the absorption most for light polarised perpendicular to its layers. In our tests on four layered semiconductors, that index less the one within the layers was 0.2 to 0.6 too high, so a large birefringence may be half the real one, and a small one many times too small or of the wrong sign. r²SCAN+rVV10 misplaces the f levels of La, so the transitions from or to them are unreliable.", "The onsets rest on HSE06's gap, which is too narrow in such halides, and leave out excitons, which lower a real edge and so take back part of that error. In our tests on five, that gap lay from 1.5 eV under the measured edge of absorption to 0.3 above it.", "Coordinates of k are in the reciprocal axes of the conventional cell.", "The remaining notes are on the crystal's structure and ground state.", "The gap of a halide in r²SCAN+rVV10 is typically 25 to 35% too narrow, by our tests."], "structure": {"cell": {"a": 4.049, "c": 32.221}, "sites": [["La", "6c", 0, 0, 0.1106], ["H", "6c", 0, 0, 0.4457], ["Br", "6c", 0, 0, 0.2852], ["F", "6c", 0, 0, 0.1874]], "relaxed_in": "r²SCAN+rVV10", "starting_structure": "a calculated one, made by putting other elements into a structure from the Materials Project or the Crystallography Open Database and relaxing it with the learned potential PET-OMat"}, "values": {"refractive_index_at_long_wavelengths": 1.91, "electronic_permittivity": 3.65, "refractive_index_at_589_nm": 1.95, "refractive_index_at_589_nm_by_polarisation": {"across c": 1.98, "along c": 1.88}, "birefringence_at_long_wavelengths": 0.087, "birefringence_at_589_nm": 0.095, "abbe_number": 34, "onset_of_direct_absorption_at_1_per_μm_eV": 5.66, "onset_above_band_gap_eV": 0.46, "onset_of_direct_absorption_at_10_per_μm_eV": 5.74, "direct_absorption_at_589_nm_per_μm": 0, "efficiency_of_an_ideal_solar_cell_0.5_μm_thick_by_direct_absorption_percent": 0.0}, "ground_state": {"method": "r²SCAN+rVV10", "program": "dft", "energy_above_hull_meV_per_atom": 19, "magnetic_order": "none"}, "notes_on_the_results": {"notes": ["Every transition is moved up by 1.22 eV, which makes the least direct gap 5.66 eV, as in HSE06. The band gap in HSE06 is 5.20 eV, and without phonons nothing is absorbed between the two.", "The transition across r²SCAN+rVV10's least direct gap, at a point near k = (0.04, 0.06, 0.01), is weak: its Kane energy 2|p|²/m is 0.33 eV, as a mean over polarisations (0.01 across c and 0.98 along c). The first transition at that point whose mean Kane energy is 1 eV or more lies 0.95 eV higher. But absorption is strong just above that gap, so the transition across the least direct gap doesn't describe the edge.", "The polarisations' onsets lie close together: their spread, from where one reaches 1 per μm to where all do, is 0.01 eV.", "Up to 13 eV, the mean ε₂, smoothed by 0.1 eV, has peaks of 3.5 at 6.5 eV, 7.2 at 8.5 eV, 3.4 at 12.0 eV and 3.2 at 12.7 eV."]}, "run_times": {"this_property": ["HSE06 single point with band energies, 2 runs (8 atoms, 49 k-points): 9 s (bands at 1 k-point) and 14 s (bands at 5 k-points) on 16 vCPUs (Intel Xeon).", "r²SCAN+rVV10 single point with independent-particle optics (8 atoms, 98 k-points, 81 bands, k·p interpolation between the k-points): 52 s on 4 vCPUs (Intel Xeon).", "r²SCAN+rVV10 single point with independent-particle optics (8 atoms, 98 k-points, 1 k-point for the optics, 41 empty bands): 25 s on 4 vCPUs (Intel Xeon).", "Together these used 11 vCPU-minutes."]}}